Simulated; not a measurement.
{"formula": "RuAl", "space_group": "Pm-3m", "property": "a structure, formation energy and energy above competing phases from up to four learned potentials", "method": {"name": "a look by learned potentials, starting from the crystal as relaxed in r²SCAN", "program": "UPET 0.3.1; MACE 0.3.16; ASE 3.30", "run_in": "the learned potential PET-MAD", "as_run": ["Learned potentials relaxed the crystal again, with its symmetry kept, so the structure and all values here come from their relaxations and not from DFT's. They give no moments and no gap. This is PET-MAD's structure."], "in_general": "Up to four learned potentials, and not DFT, relax the crystal, its elements and its likeliest competing phases: PET-MAD 1.6 and PET-OMATPES, which learned r²SCAN, and PET-OMat and MACE-MPA-0, which learned PBE. The first that suits it gives the values. None has dispersion or tells magnetic orders apart. For nine in ten dense, nonmagnetic crystals, volume was within 1% of r²SCAN's, and energy above competing phases within 25 meV per atom. ASE relaxes each structure, and our own scripts compare their energies. A gas is taken as a solid, with a fixed correction to r²SCAN's gas in the potentials that learned that functional."}, "notes": ["potential | learned from | space group | volume (Å³ per atom) | formation energy (eV per atom) | height above the lowest mixture (meV per atom)", "Fixed settings of the potentials' relaxations of a crystal and its competing phases, unless a run says otherwise: BFGS moves the atoms and the cell together, in steps of up to 0.15 Å, until the forces are under 0.003 eV/Å or ten energies in a row lie within 0.04 meV per atom. It stops after 300 steps, or fewer in a cell of over 20 atoms, and has then settled only if its energy moved by under 2 meV per atom in the last fifth of those steps."], "structure": {"cell": {"a": 2.982}, "sites": [["Ru", "1a", 0, 0, 0], ["Al", "1b", 0.5, 0.5, 0.5]], "relaxed_in": "r²SCAN", "starting_structure": "a measured one from the Crystallography Open Database"}, "values": {"volume_in_a_learned_potential_at_its_own_relaxed_structure_in_Å³_per_atom": 13.24, "formation_energy_in_a_learned_potential_at_its_own_relaxed_structures_in_eV_per_atom": -0.711, "energy_above_competing_phases_in_a_learned_potential_at_its_own_relaxed_structures_in_meV_per_atom": -77}, "notes_on_the_results": {"notes": ["Learned potentials relaxed the crystal again, with its symmetry kept, so the structure and all values here come from their relaxations and not from DFT's. They give no moments and no gap. This is PET-MAD's structure.", "Relaxed RuAl: space group Pm-3m, 2 atoms in the primitive cell, 13.24 Å³ per atom, 8.03 g/cm³", "{\"group\": \"Pm-3m\", \"cell\": {\"a\": 2.981}, \"sites\": [[\"Ru\", \"1a\", 0, 0, 0], [\"Al\", \"1b\", 0.5, 0.5, 0.5]]}", "Neighbours: Ru has 8 Al at 2.58 Å and 6 Ru at 2.98 Å. Al has 8 Ru at 2.58 Å and 6 Al at 2.98 Å.", "PET-MAD | r²SCAN | Pm-3m | 13.24 | −0.711 | −77", "PET-OMATPES | r²SCAN | Pm-3m | 13.28 | −0.724 | −79", "PET-OMat | PBE | Pm-3m | 13.56 | −0.626 | −58", "MACE-MPA-0 | PBE | Pm-3m | 13.63 | −0.665 | −81", "Each potential's energies are on its own scale. It relaxed the elements too, and the listed phase that was likeliest to compete: one compound of another formula. In PET-MAD the energy above these competing phases is −77 meV per atom, which is the height above the mixture.", "In each potential, the lowest mixture is 83% Ru₂Al₃ (from the Materials Project, space group I4/mmm) and 17% elemental Ru (space group P6_3/mmc), by atoms.", "Relaxing the crystal took 2 steps in PET-MAD, 2 steps in PET-OMATPES (from PET-MAD's result), 2 steps in PET-OMat and 3 steps in MACE-MPA-0."]}, "run_times": {"this_calculation": ["The learned potentials MACE-MPA-0, PET-MAD, PET-OMat and PET-OMATPES, relaxation in each, 6 runs: from 13 s (2 atoms) to 21 s (5 atoms) on 4 vCPUs (Intel Xeon), summing to 1.8 min."]}}